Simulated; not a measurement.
{"formula": "Cs6H3Br2Cl", "space_group": "C2/m", "property": "effective masses", "method": {"name": "r²SCAN+rVV10 without spin–orbit coupling or phonons, as the bare bands' conductivity masses, averaged over each edge's carriers at 300 K", "program": "The DFT code and BoltzTraP2 26.3.1", "known_error": "We have no test on bands as narrow as its holes', whose masses depend strongly on the functional, and whose real carriers often hop as small polarons, while in our tests the electrons' masses of 12 semiconductors were 8% off HSE06's."}, "notes": ["A carrier's mass is the harmonic mean over directions.", "The distance to the next band is the least at one k-point, among the states within 0.1 eV of the edge.", "Coordinates of k are in the reciprocal axes of the conventional cell.", "The remaining notes are on the crystal's structure and ground state.", "The gap in r²SCAN+rVV10 is typically 20 to 30% too narrow, by our tests."], "structure": {"cell": {"a": 20.791, "b": 4.737, "c": 9.558, "beta": 103.92}, "sites": [["Cs", "4i", 0.1578, 0, 0.1057], ["Cs", "4i", 0.1717, 0, 0.5609], ["Cs", "4i", 0.4919, 0, 0.7593], ["H", "2a", 0, 0, 0], ["H", "4i", 0.3331, 0, 0.664], ["Br", "4i", 0.3332, 0, 0.1659], ["Cl", "2c", 0, 0, 0.5]], "relaxed_in": "r²SCAN+rVV10", "starting_structure": "a calculated one from the Alexandria database"}, "values": {"electron_mass_mₑ": 0.55, "electron_masses_by_direction_mₑ": {"at 18° from [10−1]": 0.58, "across that direction": 0.53}, "electron_density_of_states_mass_mₑ": 0.53, "effective_density_of_conduction_states_at_300_K_per_cm3": 9.8e+18, "conduction_bottom_at": "zone-boundary point k = (1, 0, −0.5)", "distance_to_the_next_conduction_band_eV": 0.35, "hole_mass_mₑ": 14, "hole_masses_by_direction_mₑ": {"along b": 10, "at 15° from the normal to the ab plane": 13, "at 15° from a": 26}, "hole_density_of_states_mass_mₑ": 14, "effective_density_of_valence_states_at_300_K_per_cm3": 1.4e+21, "valence_top_at": "zone-boundary point k = (0.5, 0.5, −0.5)", "distance_to_the_next_valence_band_eV": 0.0}, "ground_state": {"method": "r²SCAN+rVV10", "program": "dft", "energy_above_hull_meV_per_atom": 38, "magnetic_order": "none"}, "run_times": {"this_property": ["r²SCAN+rVV10 single point with band energies, 5 runs (12 atoms, 24 k-points): from 6 s (bands at 40 k-points) to 31 s (bands at 280 k-points) on 16 vCPUs, summing to 83 s.", "BoltzTraP2, band interpolation and Boltzmann transport (12 atoms, 6 bands, 469 irreducible k-points): 4 s on 4 vCPUs (Intel Xeon).", "Together these used 22 vCPU-minutes."]}}